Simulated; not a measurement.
{"formula": "Sr9Co2Mn5O21", "space_group": "C2/c", "property": "a calculation that gave no result", "of": {"calculation": "the electrons' response", "settings": {"functional": "hse06"}}, "method": {"name": "the electrons' response in HSE06, for the crystal as relaxed in r²SCAN+U (U = 2.3 eV on Co and 1.7 eV on Mn)", "program": "dft"}, "notes": ["The remaining notes are on the crystal's structure and ground state.", "In our tests on oxides, the gap in r²SCAN with a U missed measured ones by 0.5 eV on average, and was about as often too wide as too narrow.", "r²SCAN+U can choose the wrong magnetic order, or give one to a crystal that really has none.", "With a U, an order of the d orbitals can distort a crystal far more than it really does."], "caution": "The crystal's structure or ground state is in some doubt; see the notes after the results.", "structure": {"cell": {"a": 16.623, "b": 9.592, "c": 13.204, "beta": 114.78}, "sites": [["Sr", "4e", 0, 0.574, 0.25], ["Sr", "8f", 0.0659, 0.0719, 0.9147], ["Sr", "8f", 0.1105, 0.3936, 0.0846], ["Sr", "8f", 0.1615, 0.0874, 0.2497], ["Sr", "8f", 0.2091, 0.428, 0.4139], ["Co", "8f", 0.1102, 0.2484, 0.5729], ["Mn", "4c", 0.25, 0.25, 0], ["Mn", "8f", 0.035, 0.2492, 0.3566], ["Mn", "8f", 0.1799, 0.2515, 0.7903], ["O", "4e", 0, 0.0975, 0.25], ["O", "8f", 0.0142, 0.165, 0.0546], ["O", "8f", 0.0621, 0.4096, 0.4465], ["O", "8f", 0.0758, 0.3248, 0.2503], ["O", "8f", 0.0785, 0.1601, 0.7026], ["O", "8f", 0.1355, 0.3143, 0.9024], ["O", "8f", 0.1413, 0.4071, 0.705], ["O", "8f", 0.1471, 0.1729, 0.4467], ["O", "8f", 0.2097, 0.1585, 0.0977], ["O", "8f", 0.2263, 0.0957, 0.9016], ["O", "8f", 0.233, 0.1899, 0.7023]], "relaxed_in": "r²SCAN+U (U = 2.3 eV on Co and 1.7 eV on Mn)", "starting_structure": "a calculated one from the Materials Project"}, "ground_state": {"method": "r²SCAN+U", "program": "dft", "energy_above_hull_meV_per_atom": 2, "magnetic_order": "antiferromagnetic", "kind_of_order_is_decided_in_this_method": false}, "notes_on_the_results": {"notes": ["It was stopped before it finished.", "The remaining notes are on the crystal's structure and ground state.", "The crystal's relaxation began in space group R-3c with 74 atoms in the primitive cell, and didn't keep that symmetry.", "The magnetic order is undecided, since the lowest states are too close to rank with confidence."]}, "run_times": {"this_calculation": ["HSE06 single point, out of memory (148 atoms, 4 k-points, spin-polarised): 78 s on 16 vCPUs (AMD EPYC)."]}}